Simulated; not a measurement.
{"formula": "CsNaHg2F8", "space_group": "P-1", "property": "magnetic ground state among collinear orders", "method": {"name": "r²SCAN", "program": "dft", "known_error": "On insulators without a U in our tests, it told rightly whether a magnet has a net moment or is an antiferromagnet in 124 of 135, missed measured ordered moments by 0.4 μB on average, and gave an order to 9 of 22 that really have none. Its competing phases and elements may have used any of our builds. Put on one zero, their energies agreed within 0.13 meV per atom in nine of ten, but about one magnetic run in fifty ended in another state."}, "notes": ["The moments are spins alone, and a site's is that within a sphere whose radius is about 0.4 of its atom's shortest bond.", "A label such as F1 counts that element's sites, in the structure's order.", "The values with spin–orbit coupling rest on a further run, with no atom moved and the spins started along c. All the others leave it out."], "caution": "Some of these results are doubtful; see the notes after them.", "values": {"magnetic_order": "antiferromagnetic", "kind_of_order_is_decided_in_this_method": true, "net_moment_μB_per_formula_unit": 0.0, "site_moments_μB": {"Hg": [0.33, -0.33], "F1": [0.17, -0.17], "F2": [0.17, -0.17], "F3": [0.15, -0.15], "F4": [0.18, -0.18]}, "with_spin_orbit": {"sizes_of_spin_moments_μB": {"Hg": 0.32, "F": 0.16}}, "without_it_on_the_same_k_points": {"sizes_of_spin_moments_μB": {"Hg": 0.33, "F": 0.17}}, "list_of_orders": [{"order": "spins opposed in all of the Hg–Hg pairs at 3.87 Å, none at 3.96 Å, all at 5.48 Å and none at 6.01 Å", "energy_meV_per_magnetic_atom": -4.5}, {"order": "the ground state's order (spins opposed in all of the Hg–Hg pairs at 3.87 Å, none at 3.96 Å, 1/3 at 5.48 Å and all at 6.01 Å)", "energy_meV_per_magnetic_atom": -4.3}, {"order": "spins opposed in all of the Hg–Hg pairs at 3.87 Å, none at 3.96 Å, all at 5.48 Å and all at 6.01 Å", "energy_meV_per_magnetic_atom": -4.3}, {"order": "spins opposed in all of the Hg–Hg pairs at 3.87 Å, none at 3.96 Å, 1/3 at 5.48 Å and none at 6.01 Å", "energy_meV_per_magnetic_atom": -4.2}, {"order": "parallel spins", "energy_meV_per_magnetic_atom": 0}]}, "structure": {"cell": {"a": 3.959, "b": 5.479, "c": 9.863, "alpha": 93.96, "beta": 88.46, "gamma": 96.65}, "sites": [["Cs", "1a", 0, 0, 0], ["Na", "1b", 0, 0, 0.5], ["Hg", "2i", 0.5073, 0.5187, 0.3049], ["F", "2i", 0.0663, 0.284, 0.3248], ["F", "2i", 0.0628, 0.2371, 0.7263], ["F", "2i", 0.4484, 0.7414, 0.4797], ["F", "2i", 0.4391, 0.6487, 0.8843]], "relaxed_in": "r²SCAN", "starting_structure": "a calculated one from the Alexandria database"}, "ground_state": {"method": "r²SCAN", "program": "dft", "energy_above_hull_meV_per_atom": 36}, "notes_on_the_results": {"notes": ["By their coarse meshes of k-points, the list's energies can be several meV off.", "Spins are opposed in all of the Hg–Hg pairs at 3.87 Å and in none at 3.96 Å. The spins form alternating (001) layers, 3.8 to 6.0 Å apart.", "This is the lowest state found from 22 collinear starts. The list's distances and energies, per Hg, are from rougher runs with fewer k-points, on the structure relaxed from parallel spins. With the full k-points, and relaxed only where that promised a gain, this state lies 4.3 meV per Hg below parallel spins. Relaxing this order promised next to no gain, so its structure is the one to which the parallel start relaxed. The order that is lowest in the list has no final run to set against this one, so the pattern of the opposed spins is in doubt. The list leaves out further states, from −4.0 up.", "At its size, the gap in r²SCAN is typically 20 to 40% too narrow, by our tests, and can be under half the real one."]}}